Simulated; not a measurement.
{"formula": "Y6Rh2Au", "space_group": "Immm", "property": "electric field gradients and quadrupole couplings", "method": {"name": "r²SCAN", "program": "dft", "known_error": "These runs use the DFT code's usual PAW data, as the ground state did."}, "notes": ["The gradients are for atoms at rest. Vzz is the tensor's principal value of largest size. A coupling is the size of eQVzz/h, for the isotope's tabulated quadrupole moment Q (Stone, IAEA, INDC(NDS)-0833, 2021). A site's number counts its element's sites in the structure's order.", "Spin–orbit coupling is left out, which can move the gradients at and beside Au. In our tests it moved some heavy elements' by next to nothing, and Bi's in Bi₂Se₃ by over half.", "The gradients are those of the magnetic state, whose order, uneven filling of the orbitals or slight distortion can give a site a gradient or an asymmetry that the structure's symmetry forbids. Where it makes a site's atoms differ, the largest is given. An NQR line leaves out the hyperfine field of that order, which would split it."], "caution": "Some of these results are doubtful; see the notes after them.", "values": {"sites": {"Y1": {"Vzz_1e21_V_per_m2": 6.11, "asymmetry": 0.38}, "Y2": {"Vzz_1e21_V_per_m2": -2.59, "asymmetry": 0.71}, "Y3": {"Vzz_1e21_V_per_m2": -6.81, "asymmetry": 0.19}, "Rh1": {"Vzz_1e21_V_per_m2": 9.72, "asymmetry": 0.0}, "Rh2": {"Vzz_1e21_V_per_m2": 5.54, "asymmetry": 0.79}, "Au1": {"Vzz_1e21_V_per_m2": -7.93, "asymmetry": 0.63, "Vzz_axis": "along c", "isotope": "197Au", "quadrupole_coupling_size_MHz": 105, "highest_NQR_line_MHz": 55.7}, "Au2": {"Vzz_1e21_V_per_m2": -5.9, "asymmetry": 0.02, "Vzz_axis": "along a", "isotope": "197Au", "quadrupole_coupling_size_MHz": 78.1, "highest_NQR_line_MHz": 39.0}}}, "structure": {"cell": {"a": 9.333, "b": 9.607, "c": 10.144}, "sites": [["Y", "8l", 0, 0.3091, 0.2414], ["Y", "8m", 0.1914, 0, 0.1691], ["Y", "8n", 0.28, 0.3223, 0], ["Rh", "4g", 0, 0.1651, 0], ["Rh", "4i", 0, 0, 0.3709], ["Au", "2b", 0, 0.5, 0.5], ["Au", "2d", 0.5, 0, 0.5]], "relaxed_in": "r²SCAN", "starting_structure": "a calculated one from the Alexandria database"}, "ground_state": {"method": "r²SCAN", "program": "dft", "energy_above_hull_meV_per_atom": 48, "magnetic_order": "ferromagnetic", "kind_of_order_is_decided_in_this_method": false}, "notes_on_the_results": {"notes": ["By Löwdin's projections in the DFT code, Au1's d orbitals hold 9.57 electrons, and dxy + dx²−y² − (dxz + dyz)/2 − dz² is +0.03, with z along the axis of Vzz; Au2's d orbitals hold 9.55 electrons, and dxy + dx²−y² − (dxz + dyz)/2 − dz² is −0.01, with z along the axis of Vzz. These counts move charge from anions to cations, so they compare only between sites with like neighbours, and to about 0.03 electron. A positive imbalance makes Vzz more positive, but uneven p orbitals, which aren't counted, often outweigh it.", "The gradient at Au1 and Au2 is less sure than the known error says. Those of linear gold(I) were 11 to 38% too small, and those of square-planar gold(III) up to 1.9 mm/s off, most of all where the measured one is near zero.", "At Y1, Y2, Y3, Rh1 and Rh2, a coarser mesh of k-points may change the gradient by up to a quarter, or by 0.04 × 10²¹ V/m² where it is small.", "The remaining notes are on the crystal's structure and ground state.", "DFT often gives a metal weak moments that the real one lacks, so this one's may not be real."]}, "run_times": {"this_property": ["r²SCAN single point with electric field gradients (18 atoms, 500 k-points, spin-polarised): 2.5 min on 16 vCPUs (Intel Xeon).", "r²SCAN single point with electric field gradients on a coarser k-mesh as a check (18 atoms, 192 k-points, spin-polarised): 2.5 min on 16 vCPUs (Intel Xeon).", "r²SCAN single point (18 atoms, 192 k-points, spin-polarised): 42 s on 16 vCPUs (AMD EPYC).", "Together these used 90 vCPU-minutes."]}}